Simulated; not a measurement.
{"series": "Zn on the Hf site of amorphous HfO₂ in a stack of amorphous HfO₂ on amorphous In₃GaZn₂O₈, by its depth at interface 2, amorphous In₃GaZn₂O₈ over amorphous HfO₂", "what_changes": "its depth, and with it the local bonds and strain, and the potential of any built-in field, which in a glass is an accident of this small cell", "about": "These values are gathered from the members' own records, and the series may have further members that aren't given here. A pair of members is compared in the methods that have both. The methods disagree on it if two put it in opposite orders, each by more than any stated margin, and it's otherwise too close to tell if one is within that margin. Signs are counted likewise. A percentage is null where the mean size is within the margin. Agreement between methods doesn't show that they're right.", "quantities": [{"quantity": "the level 0/−1, in eV over the valence edge of amorphous In₃GaZn₂O₈", "methods_and_checks": ["Plane-wave PAW DFT, with waves that fade out about a cutoff of 510 eV and end at 561, the one k-point (¼, ¼, ¼) and 0.01 eV of Gaussian smearing. The meta-GGA r²SCAN and the screened hybrid HSE06 each relaxed all the atoms, at a fixed lattice. Each cell is a periodic stack of 200 to 350 atoms or so, and a charge's images are corrected for in a model of layered dielectrics. Each charge has the lowest form that a search found near that site with the charge kept at the defect. Where a level lies outside the stack's gap, one of its charges is only metastable, and may lie several eV over a form that gives its carrier to the bands. A layer's band edges are calculated apart, in the same functional on a k-mesh, and lined up by the potential at its inner atoms. They are the bulk material's, and lack a thin layer's confinement, though a monolayer's are those of the lone sheet. A crystal's have r²SCAN's shift from spin–orbit coupling, which nothing else has, and a glass's lie in the tails of its bands. Against 10 measured levels of dangling bonds at Si and SiC under SiO₂, HSE06 was 0.58 eV off on average (28% of the gap). That failed our check, as it did no better between like cases than predicting no change. On Si its +1/0 levels were on average 0.31 eV too low (28%), and its 0/−1 levels 0.13 eV too high (12%). On SiC those of a C adatom over a second-layer C, which may not be the measured centre, were 2.01 eV too high (62%). Against 46 measured levels of main-group defects in bulk crystals, placed in the middle of such stacks' channels, HSE06 gave a value for 43, and was 0.13 eV off on average (7% of the gap). That missed our marks, but beat predicting no change between like cases. Against 24 measured levels of transition metals placed likewise, HSE06 was 0.18 eV off on average (13% of the gap). That passed our check. Against 9 measured levels in insulators, which are less surely assigned, HSE06 gave a value for 7, and was 0.54 eV off on average (8% of the insulator's calculated gap), mostly too low. That missed our marks, but beat predicting no change between like cases. Against 36 measured valence offsets at insulators, HSE06 was 0.73 eV off on average (36% of their size), mostly too low. That missed our marks, but beat predicting no change between like cases. HSE06's isotropic hyperfine couplings were a median of 22% from 9 measured ones. That missed our marks, but beat predicting no change between like cases."], "members": [{"member": "5.8 Å into the amorphous HfO₂ from interface 2, amorphous In₃GaZn₂O₈ over amorphous HfO₂ (at Hf153, which was bonded to six O)", "note": "In HSE06 these two charges are never the lowest together. In HSE06's charge 0 the stack's own anions have bonded to each other (O184–O202), which takes two holes. A level that makes such a bond may be the stack's own, and the search reaches it beside only some defects.", "HSE06": 1.42, "HISS": 1.84, "TASK": 0.3, "r²SCAN": 0.34}, {"member": "2.5 Å into the amorphous HfO₂ from interface 2, amorphous In₃GaZn₂O₈ over amorphous HfO₂ (at Hf145, which was bonded to seven O)", "note": "In HSE06 these two charges are never the lowest together. In HSE06 these atoms have left their sites in the clean stack, by up to 1.5 Å: in charge 0, O225. The energies and levels of such a charge include that rearrangement. In HSE06's charge 0 the stack's own anions have bonded to each other (O204–O225), which takes two holes. A level that makes such a bond may be the stack's own, and the search reaches it beside only some defects.", "HSE06": 2.13, "HISS": 2.79, "TASK": 0.83, "r²SCAN": 0.88}, {"member": "1.7 Å into the amorphous HfO₂ from interface 2, amorphous In₃GaZn₂O₈ over amorphous HfO₂ (at Hf149, which was bonded to six O)", "note": "In HSE06 these two charges are never the lowest together. In HSE06's charge +2 and 0 the stack's own anions have bonded to each other (O183–O246 and O207–O238), which takes two holes. A level that makes such a bond may be the stack's own, and the search reaches it beside only some defects. A cell of twice the area moves HSE06's energy of charge −2 by +0.16 eV, so the values aren't converged to better than that. In a cell of twice the area, charge +2 relaxed to other bonds, which is part of its change there.", "HSE06": 2.0, "HISS": 2.61, "TASK": 0.58, "r²SCAN": 0.88}, {"member": "0.9 Å into the amorphous HfO₂ from interface 2, amorphous In₃GaZn₂O₈ over amorphous HfO₂ (at Hf155, which was bonded to eight O)", "note": "In HSE06 these two charges are never the lowest together. In HSE06 these atoms have left their sites in the clean stack, by up to 2.2 Å: in charge +2, +1 and 0, O230. The energies and levels of such a charge include that rearrangement. In HSE06's charge +2 and 0 the stack's own anions have bonded to each other (O186–O189, O238–O256 and O67–O189), which takes two holes. A level that makes such a bond may be the stack's own, and the search reaches it beside only some defects. In a cell of twice the area, charge +2 relaxed to other bonds, which is part of its change there.", "HSE06": 2.01, "HISS": 2.37, "TASK": 0.7, "r²SCAN": 0.86}], "agreement": {"margin": 0.05, "HISS against HSE06": {"on_each_member's_sign": {"agree": 4, "disagree": 0}, "on_each_pair's_order": {"agree": 5, "disagree": 0, "too_close_to_tell": 1}, "mean_difference": 0.513, "mean_absolute_difference_as_percent_of_the_mean_size": 27.1, "mean_absolute_difference_in_changes_between_members_as_percent_of_their_mean_size": 50.9}, "TASK against HSE06": {"on_each_member's_sign": {"agree": 4, "disagree": 0}, "on_each_pair's_order": {"agree": 5, "disagree": 0, "too_close_to_tell": 1}, "mean_difference": -1.29, "mean_absolute_difference_as_percent_of_the_mean_size": 68.1, "mean_absolute_difference_in_changes_between_members_as_percent_of_their_mean_size": 42.5}, "r²SCAN against HSE06": {"on_each_member's_sign": {"agree": 4, "disagree": 0}, "on_each_pair's_order": {"agree": 3, "disagree": 0, "too_close_to_tell": 3}, "mean_difference": -1.15, "mean_absolute_difference_as_percent_of_the_mean_size": 60.8, "mean_absolute_difference_in_changes_between_members_as_percent_of_their_mean_size": 25.2}}}, {"quantity": "the level 0/−2, in eV over the valence edge of amorphous In₃GaZn₂O₈", "methods_and_checks": ["Plane-wave PAW DFT, with waves that fade out about a cutoff of 510 eV and end at 561, the one k-point (¼, ¼, ¼) and 0.01 eV of Gaussian smearing. The meta-GGA r²SCAN and the screened hybrid HSE06 each relaxed all the atoms, at a fixed lattice. Each cell is a periodic stack of 200 to 350 atoms or so, and a charge's images are corrected for in a model of layered dielectrics. Each charge has the lowest form that a search found near that site with the charge kept at the defect. Where a level lies outside the stack's gap, one of its charges is only metastable, and may lie several eV over a form that gives its carrier to the bands. A layer's band edges are calculated apart, in the same functional on a k-mesh, and lined up by the potential at its inner atoms. They are the bulk material's, and lack a thin layer's confinement, though a monolayer's are those of the lone sheet. A crystal's have r²SCAN's shift from spin–orbit coupling, which nothing else has, and a glass's lie in the tails of its bands. Against 10 measured levels of dangling bonds at Si and SiC under SiO₂, HSE06 was 0.58 eV off on average (28% of the gap). That failed our check, as it did no better between like cases than predicting no change. On Si its +1/0 levels were on average 0.31 eV too low (28%), and its 0/−1 levels 0.13 eV too high (12%). On SiC those of a C adatom over a second-layer C, which may not be the measured centre, were 2.01 eV too high (62%). Against 46 measured levels of main-group defects in bulk crystals, placed in the middle of such stacks' channels, HSE06 gave a value for 43, and was 0.13 eV off on average (7% of the gap). That missed our marks, but beat predicting no change between like cases. Against 24 measured levels of transition metals placed likewise, HSE06 was 0.18 eV off on average (13% of the gap). That passed our check. Against 9 measured levels in insulators, which are less surely assigned, HSE06 gave a value for 7, and was 0.54 eV off on average (8% of the insulator's calculated gap), mostly too low. That missed our marks, but beat predicting no change between like cases. Against 36 measured valence offsets at insulators, HSE06 was 0.73 eV off on average (36% of their size), mostly too low. That missed our marks, but beat predicting no change between like cases. HSE06's isotropic hyperfine couplings were a median of 22% from 9 measured ones. That missed our marks, but beat predicting no change between like cases."], "members": [{"member": "5.8 Å into the amorphous HfO₂ from interface 2, amorphous In₃GaZn₂O₈ over amorphous HfO₂ (at Hf153, which was bonded to six O)", "note": "In HSE06's charge 0 the stack's own anions have bonded to each other (O184–O202), which takes two holes. A level that makes such a bond may be the stack's own, and the search reaches it beside only some defects.", "HSE06": 1.3, "HISS": 1.76, "TASK": 0.29, "r²SCAN": 0.39}, {"member": "2.5 Å into the amorphous HfO₂ from interface 2, amorphous In₃GaZn₂O₈ over amorphous HfO₂ (at Hf145, which was bonded to seven O)", "note": "In HSE06 these atoms have left their sites in the clean stack, by up to 1.5 Å: in charge 0, O225. The energies and levels of such a charge include that rearrangement. In HSE06's charge 0 the stack's own anions have bonded to each other (O204–O225), which takes two holes. A level that makes such a bond may be the stack's own, and the search reaches it beside only some defects.", "HSE06": 1.58, "HISS": 2.1, "TASK": 0.52, "r²SCAN": 0.61}, {"member": "1.7 Å into the amorphous HfO₂ from interface 2, amorphous In₃GaZn₂O₈ over amorphous HfO₂ (at Hf149, which was bonded to six O)", "note": "In HSE06's charge +2 and 0 the stack's own anions have bonded to each other (O183–O246 and O207–O238), which takes two holes. A level that makes such a bond may be the stack's own, and the search reaches it beside only some defects. A cell of twice the area moves HSE06's energy of charge −2 by +0.16 eV, so the values aren't converged to better than that. In a cell of twice the area, charge +2 relaxed to other bonds, which is part of its change there.", "HSE06": 1.69, "HISS": 2.26, "TASK": 0.49, "r²SCAN": 0.72}, {"member": "0.9 Å into the amorphous HfO₂ from interface 2, amorphous In₃GaZn₂O₈ over amorphous HfO₂ (at Hf155, which was bonded to eight O)", "note": "In HSE06 these atoms have left their sites in the clean stack, by up to 2.2 Å: in charge +2, +1 and 0, O230. The energies and levels of such a charge include that rearrangement. In HSE06's charge +2 and 0 the stack's own anions have bonded to each other (O186–O189, O238–O256 and O67–O189), which takes two holes. A level that makes such a bond may be the stack's own, and the search reaches it beside only some defects. In a cell of twice the area, charge +2 relaxed to other bonds, which is part of its change there.", "HSE06": 1.68, "HISS": 2.13, "TASK": 0.58, "r²SCAN": 0.75}], "agreement": {"margin": 0.05, "HISS against HSE06": {"on_each_member's_sign": {"agree": 4, "disagree": 0}, "on_each_pair's_order": {"agree": 4, "disagree": 0, "too_close_to_tell": 2}, "mean_difference": 0.5, "mean_absolute_difference_as_percent_of_the_mean_size": 32.0, "mean_absolute_difference_in_changes_between_members_as_percent_of_their_mean_size": 33.1}, "TASK against HSE06": {"on_each_member's_sign": {"agree": 4, "disagree": 0}, "on_each_pair's_order": {"agree": 4, "disagree": 0, "too_close_to_tell": 2}, "mean_difference": -1.09, "mean_absolute_difference_as_percent_of_the_mean_size": 69.9, "mean_absolute_difference_in_changes_between_members_as_percent_of_their_mean_size": 48.0}, "r²SCAN against HSE06": {"on_each_member's_sign": {"agree": 4, "disagree": 0}, "on_each_pair's_order": {"agree": 5, "disagree": 0, "too_close_to_tell": 1}, "mean_difference": -0.945, "mean_absolute_difference_as_percent_of_the_mean_size": 60.5, "mean_absolute_difference_in_changes_between_members_as_percent_of_their_mean_size": 17.3}}}, {"quantity": "the level −1/−2, in eV over the valence edge of amorphous In₃GaZn₂O₈", "methods_and_checks": ["Plane-wave PAW DFT, with waves that fade out about a cutoff of 510 eV and end at 561, the one k-point (¼, ¼, ¼) and 0.01 eV of Gaussian smearing. The meta-GGA r²SCAN and the screened hybrid HSE06 each relaxed all the atoms, at a fixed lattice. Each cell is a periodic stack of 200 to 350 atoms or so, and a charge's images are corrected for in a model of layered dielectrics. Each charge has the lowest form that a search found near that site with the charge kept at the defect. Where a level lies outside the stack's gap, one of its charges is only metastable, and may lie several eV over a form that gives its carrier to the bands. A layer's band edges are calculated apart, in the same functional on a k-mesh, and lined up by the potential at its inner atoms. They are the bulk material's, and lack a thin layer's confinement, though a monolayer's are those of the lone sheet. A crystal's have r²SCAN's shift from spin–orbit coupling, which nothing else has, and a glass's lie in the tails of its bands. Against 10 measured levels of dangling bonds at Si and SiC under SiO₂, HSE06 was 0.58 eV off on average (28% of the gap). That failed our check, as it did no better between like cases than predicting no change. On Si its +1/0 levels were on average 0.31 eV too low (28%), and its 0/−1 levels 0.13 eV too high (12%). On SiC those of a C adatom over a second-layer C, which may not be the measured centre, were 2.01 eV too high (62%). Against 46 measured levels of main-group defects in bulk crystals, placed in the middle of such stacks' channels, HSE06 gave a value for 43, and was 0.13 eV off on average (7% of the gap). That missed our marks, but beat predicting no change between like cases. Against 24 measured levels of transition metals placed likewise, HSE06 was 0.18 eV off on average (13% of the gap). That passed our check. Against 9 measured levels in insulators, which are less surely assigned, HSE06 gave a value for 7, and was 0.54 eV off on average (8% of the insulator's calculated gap), mostly too low. That missed our marks, but beat predicting no change between like cases. Against 36 measured valence offsets at insulators, HSE06 was 0.73 eV off on average (36% of their size), mostly too low. That missed our marks, but beat predicting no change between like cases. HSE06's isotropic hyperfine couplings were a median of 22% from 9 measured ones. That missed our marks, but beat predicting no change between like cases."], "members": [{"member": "5.8 Å into the amorphous HfO₂ from interface 2, amorphous In₃GaZn₂O₈ over amorphous HfO₂ (at Hf153, which was bonded to six O)", "note": "In HSE06 these two charges are never the lowest together. In HSE06's charge 0 the stack's own anions have bonded to each other (O184–O202), which takes two holes. A level that makes such a bond may be the stack's own, and the search reaches it beside only some defects.", "HSE06": 1.17, "HISS": 1.68, "TASK": 0.28, "r²SCAN": 0.44}, {"member": "2.5 Å into the amorphous HfO₂ from interface 2, amorphous In₃GaZn₂O₈ over amorphous HfO₂ (at Hf145, which was bonded to seven O)", "note": "In HSE06 these two charges are never the lowest together. In HSE06 these atoms have left their sites in the clean stack, by up to 1.5 Å: in charge 0, O225. The energies and levels of such a charge include that rearrangement. In HSE06's charge 0 the stack's own anions have bonded to each other (O204–O225), which takes two holes. A level that makes such a bond may be the stack's own, and the search reaches it beside only some defects.", "HSE06": 1.03, "HISS": 1.4, "TASK": 0.21, "r²SCAN": 0.34}, {"member": "1.7 Å into the amorphous HfO₂ from interface 2, amorphous In₃GaZn₂O₈ over amorphous HfO₂ (at Hf149, which was bonded to six O)", "note": "In HSE06 these two charges are never the lowest together. In HSE06's charge +2 and 0 the stack's own anions have bonded to each other (O183–O246 and O207–O238), which takes two holes. A level that makes such a bond may be the stack's own, and the search reaches it beside only some defects. A cell of twice the area moves HSE06's energy of charge −2 by +0.16 eV, so the values aren't converged to better than that. In a cell of twice the area, charge +2 relaxed to other bonds, which is part of its change there.", "HSE06": 1.38, "HISS": 1.91, "TASK": 0.39, "r²SCAN": 0.55}, {"member": "0.9 Å into the amorphous HfO₂ from interface 2, amorphous In₃GaZn₂O₈ over amorphous HfO₂ (at Hf155, which was bonded to eight O)", "note": "In HSE06 these two charges are never the lowest together. In HSE06 these atoms have left their sites in the clean stack, by up to 2.2 Å: in charge +2, +1 and 0, O230. The energies and levels of such a charge include that rearrangement. In HSE06's charge +2 and 0 the stack's own anions have bonded to each other (O186–O189, O238–O256 and O67–O189), which takes two holes. A level that makes such a bond may be the stack's own, and the search reaches it beside only some defects. In a cell of twice the area, charge +2 relaxed to other bonds, which is part of its change there.", "HSE06": 1.34, "HISS": 1.89, "TASK": 0.45, "r²SCAN": 0.63}], "agreement": {"margin": 0.05, "HISS against HSE06": {"on_each_member's_sign": {"agree": 4, "disagree": 0}, "on_each_pair's_order": {"agree": 5, "disagree": 0, "too_close_to_tell": 1}, "mean_difference": 0.49, "mean_absolute_difference_as_percent_of_the_mean_size": 39.8, "mean_absolute_difference_in_changes_between_members_as_percent_of_their_mean_size": 45.9}, "TASK against HSE06": {"on_each_member's_sign": {"agree": 4, "disagree": 0}, "on_each_pair's_order": {"agree": 5, "disagree": 0, "too_close_to_tell": 1}, "mean_difference": -0.897, "mean_absolute_difference_as_percent_of_the_mean_size": 73.0, "mean_absolute_difference_in_changes_between_members_as_percent_of_their_mean_size": 41.8}, "r²SCAN against HSE06": {"on_each_member's_sign": {"agree": 4, "disagree": 0}, "on_each_pair's_order": {"agree": 5, "disagree": 0, "too_close_to_tell": 1}, "mean_difference": -0.74, "mean_absolute_difference_as_percent_of_the_mean_size": 60.2, "mean_absolute_difference_in_changes_between_members_as_percent_of_their_mean_size": 36.1}}}, {"quantity": "the formation energy of charge 0, in eV, with atoms exchanged with their elements", "methods_and_checks": ["Plane-wave PAW DFT, with waves that fade out about a cutoff of 510 eV and end at 561, the one k-point (¼, ¼, ¼) and 0.01 eV of Gaussian smearing. The meta-GGA r²SCAN and the screened hybrid HSE06 each relaxed all the atoms, at a fixed lattice. Each cell is a periodic stack of 200 to 350 atoms or so, and a charge's images are corrected for in a model of layered dielectrics. Each charge has the lowest form that a search found near that site with the charge kept at the defect. Where a level lies outside the stack's gap, one of its charges is only metastable, and may lie several eV over a form that gives its carrier to the bands. A layer's band edges are calculated apart, in the same functional on a k-mesh, and lined up by the potential at its inner atoms. They are the bulk material's, and lack a thin layer's confinement, though a monolayer's are those of the lone sheet. A crystal's have r²SCAN's shift from spin–orbit coupling, which nothing else has, and a glass's lie in the tails of its bands. Against 10 measured levels of dangling bonds at Si and SiC under SiO₂, HSE06 was 0.58 eV off on average (28% of the gap). That failed our check, as it did no better between like cases than predicting no change. On Si its +1/0 levels were on average 0.31 eV too low (28%), and its 0/−1 levels 0.13 eV too high (12%). On SiC those of a C adatom over a second-layer C, which may not be the measured centre, were 2.01 eV too high (62%). Against 46 measured levels of main-group defects in bulk crystals, placed in the middle of such stacks' channels, HSE06 gave a value for 43, and was 0.13 eV off on average (7% of the gap). That missed our marks, but beat predicting no change between like cases. Against 24 measured levels of transition metals placed likewise, HSE06 was 0.18 eV off on average (13% of the gap). That passed our check. Against 9 measured levels in insulators, which are less surely assigned, HSE06 gave a value for 7, and was 0.54 eV off on average (8% of the insulator's calculated gap), mostly too low. That missed our marks, but beat predicting no change between like cases. Against 36 measured valence offsets at insulators, HSE06 was 0.73 eV off on average (36% of their size), mostly too low. That missed our marks, but beat predicting no change between like cases. HSE06's isotropic hyperfine couplings were a median of 22% from 9 measured ones. That missed our marks, but beat predicting no change between like cases."], "members": [{"member": "5.8 Å into the amorphous HfO₂ from interface 2, amorphous In₃GaZn₂O₈ over amorphous HfO₂ (at Hf153, which was bonded to six O)", "note": "In HSE06's charge 0 the stack's own anions have bonded to each other (O184–O202), which takes two holes. A level that makes such a bond may be the stack's own, and the search reaches it beside only some defects.", "HSE06": 9.31, "HISS": 9.83, "r²SCAN": 9.49}, {"member": "2.5 Å into the amorphous HfO₂ from interface 2, amorphous In₃GaZn₂O₈ over amorphous HfO₂ (at Hf145, which was bonded to seven O)", "note": "In HSE06 these atoms have left their sites in the clean stack, by up to 1.5 Å: in charge 0, O225. The energies and levels of such a charge include that rearrangement. In HSE06's charge 0 the stack's own anions have bonded to each other (O204–O225), which takes two holes. A level that makes such a bond may be the stack's own, and the search reaches it beside only some defects.", "HSE06": 9.34, "HISS": 9.79, "r²SCAN": 9.6}, {"member": "1.7 Å into the amorphous HfO₂ from interface 2, amorphous In₃GaZn₂O₈ over amorphous HfO₂ (at Hf149, which was bonded to six O)", "note": "In HSE06's charge +2 and 0 the stack's own anions have bonded to each other (O183–O246 and O207–O238), which takes two holes. A level that makes such a bond may be the stack's own, and the search reaches it beside only some defects. A cell of twice the area moves HSE06's energy of charge −2 by +0.16 eV, so the values aren't converged to better than that. In a cell of twice the area, charge +2 relaxed to other bonds, which is part of its change there.", "HSE06": 8.95, "HISS": 9.32, "r²SCAN": 9.19}, {"member": "0.9 Å into the amorphous HfO₂ from interface 2, amorphous In₃GaZn₂O₈ over amorphous HfO₂ (at Hf155, which was bonded to eight O)", "note": "In HSE06 these atoms have left their sites in the clean stack, by up to 2.2 Å: in charge +2, +1 and 0, O230. The energies and levels of such a charge include that rearrangement. In HSE06's charge +2 and 0 the stack's own anions have bonded to each other (O186–O189, O238–O256 and O67–O189), which takes two holes. A level that makes such a bond may be the stack's own, and the search reaches it beside only some defects. In a cell of twice the area, charge +2 relaxed to other bonds, which is part of its change there.", "HSE06": 9.04, "HISS": 9.53, "r²SCAN": 9.23}], "agreement": {"margin": 0.05, "all methods": {"on_each_member's_sign": {"agree": 4, "disagree": 0}, "on_each_pair's_order": {"agree": 4, "disagree": 0, "too_close_to_tell": 2}}, "HISS against HSE06": {"on_each_member's_sign": {"agree": 4, "disagree": 0}, "on_each_pair's_order": {"agree": 5, "disagree": 0, "too_close_to_tell": 1}, "mean_difference": 0.458, "mean_absolute_difference_as_percent_of_the_mean_size": 5.0, "mean_absolute_difference_in_changes_between_members_as_percent_of_their_mean_size": 34.0}, "r²SCAN against HSE06": {"on_each_member's_sign": {"agree": 4, "disagree": 0}, "on_each_pair's_order": {"agree": 4, "disagree": 0, "too_close_to_tell": 2}, "mean_difference": 0.218, "mean_absolute_difference_as_percent_of_the_mean_size": 2.4, "mean_absolute_difference_in_changes_between_members_as_percent_of_their_mean_size": 20.1}}}, {"quantity": "the formation energy of charge −1, in eV, with atoms exchanged with their elements and the Fermi level at the valence edge of amorphous In₃GaZn₂O₈", "methods_and_checks": ["Plane-wave PAW DFT, with waves that fade out about a cutoff of 510 eV and end at 561, the one k-point (¼, ¼, ¼) and 0.01 eV of Gaussian smearing. The meta-GGA r²SCAN and the screened hybrid HSE06 each relaxed all the atoms, at a fixed lattice. Each cell is a periodic stack of 200 to 350 atoms or so, and a charge's images are corrected for in a model of layered dielectrics. Each charge has the lowest form that a search found near that site with the charge kept at the defect. Where a level lies outside the stack's gap, one of its charges is only metastable, and may lie several eV over a form that gives its carrier to the bands. A layer's band edges are calculated apart, in the same functional on a k-mesh, and lined up by the potential at its inner atoms. They are the bulk material's, and lack a thin layer's confinement, though a monolayer's are those of the lone sheet. A crystal's have r²SCAN's shift from spin–orbit coupling, which nothing else has, and a glass's lie in the tails of its bands. Against 10 measured levels of dangling bonds at Si and SiC under SiO₂, HSE06 was 0.58 eV off on average (28% of the gap). That failed our check, as it did no better between like cases than predicting no change. On Si its +1/0 levels were on average 0.31 eV too low (28%), and its 0/−1 levels 0.13 eV too high (12%). On SiC those of a C adatom over a second-layer C, which may not be the measured centre, were 2.01 eV too high (62%). Against 46 measured levels of main-group defects in bulk crystals, placed in the middle of such stacks' channels, HSE06 gave a value for 43, and was 0.13 eV off on average (7% of the gap). That missed our marks, but beat predicting no change between like cases. Against 24 measured levels of transition metals placed likewise, HSE06 was 0.18 eV off on average (13% of the gap). That passed our check. Against 9 measured levels in insulators, which are less surely assigned, HSE06 gave a value for 7, and was 0.54 eV off on average (8% of the insulator's calculated gap), mostly too low. That missed our marks, but beat predicting no change between like cases. Against 36 measured valence offsets at insulators, HSE06 was 0.73 eV off on average (36% of their size), mostly too low. That missed our marks, but beat predicting no change between like cases. HSE06's isotropic hyperfine couplings were a median of 22% from 9 measured ones. That missed our marks, but beat predicting no change between like cases."], "members": [{"member": "5.8 Å into the amorphous HfO₂ from interface 2, amorphous In₃GaZn₂O₈ over amorphous HfO₂ (at Hf153, which was bonded to six O)", "note": "In HSE06's charge 0 the stack's own anions have bonded to each other (O184–O202), which takes two holes. A level that makes such a bond may be the stack's own, and the search reaches it beside only some defects.", "HSE06": 10.74, "HISS": 11.67, "r²SCAN": 9.82}, {"member": "2.5 Å into the amorphous HfO₂ from interface 2, amorphous In₃GaZn₂O₈ over amorphous HfO₂ (at Hf145, which was bonded to seven O)", "note": "In HSE06 these atoms have left their sites in the clean stack, by up to 1.5 Å: in charge 0, O225. The energies and levels of such a charge include that rearrangement. In HSE06's charge 0 the stack's own anions have bonded to each other (O204–O225), which takes two holes. A level that makes such a bond may be the stack's own, and the search reaches it beside only some defects.", "HSE06": 11.47, "HISS": 12.58, "r²SCAN": 10.48}, {"member": "1.7 Å into the amorphous HfO₂ from interface 2, amorphous In₃GaZn₂O₈ over amorphous HfO₂ (at Hf149, which was bonded to six O)", "note": "In HSE06's charge +2 and 0 the stack's own anions have bonded to each other (O183–O246 and O207–O238), which takes two holes. A level that makes such a bond may be the stack's own, and the search reaches it beside only some defects. A cell of twice the area moves HSE06's energy of charge −2 by +0.16 eV, so the values aren't converged to better than that. In a cell of twice the area, charge +2 relaxed to other bonds, which is part of its change there.", "HSE06": 10.95, "HISS": 11.93, "r²SCAN": 10.07}, {"member": "0.9 Å into the amorphous HfO₂ from interface 2, amorphous In₃GaZn₂O₈ over amorphous HfO₂ (at Hf155, which was bonded to eight O)", "note": "In HSE06 these atoms have left their sites in the clean stack, by up to 2.2 Å: in charge +2, +1 and 0, O230. The energies and levels of such a charge include that rearrangement. In HSE06's charge +2 and 0 the stack's own anions have bonded to each other (O186–O189, O238–O256 and O67–O189), which takes two holes. A level that makes such a bond may be the stack's own, and the search reaches it beside only some defects. In a cell of twice the area, charge +2 relaxed to other bonds, which is part of its change there.", "HSE06": 11.05, "HISS": 11.9, "r²SCAN": 10.09}], "agreement": {"margin": 0.05, "all methods": {"on_each_member's_sign": {"agree": 4, "disagree": 0}, "on_each_pair's_order": {"agree": 5, "disagree": 0, "too_close_to_tell": 1}}, "HISS against HSE06": {"on_each_member's_sign": {"agree": 4, "disagree": 0}, "on_each_pair's_order": {"agree": 5, "disagree": 0, "too_close_to_tell": 1}, "mean_difference": 0.967, "mean_absolute_difference_as_percent_of_the_mean_size": 8.8, "mean_absolute_difference_in_changes_between_members_as_percent_of_their_mean_size": 36.2}, "r²SCAN against HSE06": {"on_each_member's_sign": {"agree": 4, "disagree": 0}, "on_each_pair's_order": {"agree": 5, "disagree": 0, "too_close_to_tell": 1}, "mean_difference": -0.938, "mean_absolute_difference_as_percent_of_the_mean_size": 8.5, "mean_absolute_difference_in_changes_between_members_as_percent_of_their_mean_size": 16.2}}}, {"quantity": "the formation energy of charge −2, in eV, with atoms exchanged with their elements and the Fermi level at the valence edge of amorphous In₃GaZn₂O₈", "methods_and_checks": ["Plane-wave PAW DFT, with waves that fade out about a cutoff of 510 eV and end at 561, the one k-point (¼, ¼, ¼) and 0.01 eV of Gaussian smearing. The meta-GGA r²SCAN and the screened hybrid HSE06 each relaxed all the atoms, at a fixed lattice. Each cell is a periodic stack of 200 to 350 atoms or so, and a charge's images are corrected for in a model of layered dielectrics. Each charge has the lowest form that a search found near that site with the charge kept at the defect. Where a level lies outside the stack's gap, one of its charges is only metastable, and may lie several eV over a form that gives its carrier to the bands. A layer's band edges are calculated apart, in the same functional on a k-mesh, and lined up by the potential at its inner atoms. They are the bulk material's, and lack a thin layer's confinement, though a monolayer's are those of the lone sheet. A crystal's have r²SCAN's shift from spin–orbit coupling, which nothing else has, and a glass's lie in the tails of its bands. Against 10 measured levels of dangling bonds at Si and SiC under SiO₂, HSE06 was 0.58 eV off on average (28% of the gap). That failed our check, as it did no better between like cases than predicting no change. On Si its +1/0 levels were on average 0.31 eV too low (28%), and its 0/−1 levels 0.13 eV too high (12%). On SiC those of a C adatom over a second-layer C, which may not be the measured centre, were 2.01 eV too high (62%). Against 46 measured levels of main-group defects in bulk crystals, placed in the middle of such stacks' channels, HSE06 gave a value for 43, and was 0.13 eV off on average (7% of the gap). That missed our marks, but beat predicting no change between like cases. Against 24 measured levels of transition metals placed likewise, HSE06 was 0.18 eV off on average (13% of the gap). That passed our check. Against 9 measured levels in insulators, which are less surely assigned, HSE06 gave a value for 7, and was 0.54 eV off on average (8% of the insulator's calculated gap), mostly too low. That missed our marks, but beat predicting no change between like cases. Against 36 measured valence offsets at insulators, HSE06 was 0.73 eV off on average (36% of their size), mostly too low. That missed our marks, but beat predicting no change between like cases. HSE06's isotropic hyperfine couplings were a median of 22% from 9 measured ones. That missed our marks, but beat predicting no change between like cases."], "members": [{"member": "5.8 Å into the amorphous HfO₂ from interface 2, amorphous In₃GaZn₂O₈ over amorphous HfO₂ (at Hf153, which was bonded to six O)", "note": "In HSE06's charge 0 the stack's own anions have bonded to each other (O184–O202), which takes two holes. A level that makes such a bond may be the stack's own, and the search reaches it beside only some defects.", "HSE06": 11.91, "HISS": 13.35, "r²SCAN": 10.26}, {"member": "2.5 Å into the amorphous HfO₂ from interface 2, amorphous In₃GaZn₂O₈ over amorphous HfO₂ (at Hf145, which was bonded to seven O)", "note": "In HSE06 these atoms have left their sites in the clean stack, by up to 1.5 Å: in charge 0, O225. The energies and levels of such a charge include that rearrangement. In HSE06's charge 0 the stack's own anions have bonded to each other (O204–O225), which takes two holes. A level that makes such a bond may be the stack's own, and the search reaches it beside only some defects.", "HSE06": 12.5, "HISS": 13.98, "r²SCAN": 10.83}, {"member": "1.7 Å into the amorphous HfO₂ from interface 2, amorphous In₃GaZn₂O₈ over amorphous HfO₂ (at Hf149, which was bonded to six O)", "note": "In HSE06's charge +2 and 0 the stack's own anions have bonded to each other (O183–O246 and O207–O238), which takes two holes. A level that makes such a bond may be the stack's own, and the search reaches it beside only some defects. A cell of twice the area moves HSE06's energy of charge −2 by +0.16 eV, so the values aren't converged to better than that. In a cell of twice the area, charge +2 relaxed to other bonds, which is part of its change there.", "HSE06": 12.33, "HISS": 13.84, "r²SCAN": 10.62}, {"member": "0.9 Å into the amorphous HfO₂ from interface 2, amorphous In₃GaZn₂O₈ over amorphous HfO₂ (at Hf155, which was bonded to eight O)", "note": "In HSE06 these atoms have left their sites in the clean stack, by up to 2.2 Å: in charge +2, +1 and 0, O230. The energies and levels of such a charge include that rearrangement. In HSE06's charge +2 and 0 the stack's own anions have bonded to each other (O186–O189, O238–O256 and O67–O189), which takes two holes. A level that makes such a bond may be the stack's own, and the search reaches it beside only some defects. In a cell of twice the area, charge +2 relaxed to other bonds, which is part of its change there.", "HSE06": 12.39, "HISS": 13.79, "r²SCAN": 10.72}], "agreement": {"margin": 0.05, "all methods": {"on_each_member's_sign": {"agree": 4, "disagree": 0}, "on_each_pair's_order": {"agree": 5, "disagree": 0, "too_close_to_tell": 1}}, "HISS against HSE06": {"on_each_member's_sign": {"agree": 4, "disagree": 0}, "on_each_pair's_order": {"agree": 5, "disagree": 0, "too_close_to_tell": 1}, "mean_difference": 1.46, "mean_absolute_difference_as_percent_of_the_mean_size": 11.9, "mean_absolute_difference_in_changes_between_members_as_percent_of_their_mean_size": 20.2}, "r²SCAN against HSE06": {"on_each_member's_sign": {"agree": 4, "disagree": 0}, "on_each_pair's_order": {"agree": 6, "disagree": 0}, "mean_difference": -1.68, "mean_absolute_difference_as_percent_of_the_mean_size": 13.6, "mean_absolute_difference_in_changes_between_members_as_percent_of_their_mean_size": 9.8}}}, {"quantity": "the level +2/+1, in eV over the valence edge of amorphous In₃GaZn₂O₈", "methods_and_checks": ["Plane-wave PAW DFT, with waves that fade out about a cutoff of 510 eV and end at 561, the one k-point (¼, ¼, ¼) and 0.01 eV of Gaussian smearing. The meta-GGA r²SCAN and the screened hybrid HSE06 each relaxed all the atoms, at a fixed lattice. Each cell is a periodic stack of 200 to 350 atoms or so, and a charge's images are corrected for in a model of layered dielectrics. Each charge has the lowest form that a search found near that site with the charge kept at the defect. Where a level lies outside the stack's gap, one of its charges is only metastable, and may lie several eV over a form that gives its carrier to the bands. A layer's band edges are calculated apart, in the same functional on a k-mesh, and lined up by the potential at its inner atoms. They are the bulk material's, and lack a thin layer's confinement, though a monolayer's are those of the lone sheet. A crystal's have r²SCAN's shift from spin–orbit coupling, which nothing else has, and a glass's lie in the tails of its bands. Against 10 measured levels of dangling bonds at Si and SiC under SiO₂, HSE06 was 0.58 eV off on average (28% of the gap). That failed our check, as it did no better between like cases than predicting no change. On Si its +1/0 levels were on average 0.31 eV too low (28%), and its 0/−1 levels 0.13 eV too high (12%). On SiC those of a C adatom over a second-layer C, which may not be the measured centre, were 2.01 eV too high (62%). Against 46 measured levels of main-group defects in bulk crystals, placed in the middle of such stacks' channels, HSE06 gave a value for 43, and was 0.13 eV off on average (7% of the gap). That missed our marks, but beat predicting no change between like cases. Against 24 measured levels of transition metals placed likewise, HSE06 was 0.18 eV off on average (13% of the gap). That passed our check. Against 9 measured levels in insulators, which are less surely assigned, HSE06 gave a value for 7, and was 0.54 eV off on average (8% of the insulator's calculated gap), mostly too low. That missed our marks, but beat predicting no change between like cases. Against 36 measured valence offsets at insulators, HSE06 was 0.73 eV off on average (36% of their size), mostly too low. That missed our marks, but beat predicting no change between like cases. HSE06's isotropic hyperfine couplings were a median of 22% from 9 measured ones. That missed our marks, but beat predicting no change between like cases."], "members": [{"member": "1.7 Å into the amorphous HfO₂ from interface 2, amorphous In₃GaZn₂O₈ over amorphous HfO₂ (at Hf149, which was bonded to six O)", "note": "In HSE06 these two charges are never the lowest together. In HSE06's charge +2 and 0 the stack's own anions have bonded to each other (O183–O246 and O207–O238), which takes two holes. A level that makes such a bond may be the stack's own, and the search reaches it beside only some defects. A cell of twice the area moves HSE06's energy of charge −2 by +0.16 eV, so the values aren't converged to better than that. In a cell of twice the area, charge +2 relaxed to other bonds, which is part of its change there.", "HSE06": 1.79, "HISS": 2.32, "TASK": 0.5}, {"member": "0.9 Å into the amorphous HfO₂ from interface 2, amorphous In₃GaZn₂O₈ over amorphous HfO₂ (at Hf155, which was bonded to eight O)", "note": "In HSE06 these two charges are never the lowest together. In HSE06 these atoms have left their sites in the clean stack, by up to 2.2 Å: in charge +2, +1 and 0, O230. The energies and levels of such a charge include that rearrangement. In HSE06's charge +2 and 0 the stack's own anions have bonded to each other (O186–O189, O238–O256 and O67–O189), which takes two holes. A level that makes such a bond may be the stack's own, and the search reaches it beside only some defects. In a cell of twice the area, charge +2 relaxed to other bonds, which is part of its change there.", "HSE06": 1.05, "HISS": 1.5, "TASK": 0.02}], "agreement": {"margin": 0.05, "HISS against HSE06": {"on_each_member's_sign": {"agree": 2, "disagree": 0}, "on_each_pair's_order": {"agree": 1, "disagree": 0}, "mean_difference": 0.49, "mean_absolute_difference_as_percent_of_the_mean_size": 34.5, "mean_absolute_difference_in_changes_between_members_as_percent_of_their_mean_size": 10.8}, "TASK against HSE06": {"on_each_member's_sign": {"agree": 1, "disagree": 0, "too_close_to_tell": 1}, "on_each_pair's_order": {"agree": 1, "disagree": 0}, "mean_difference": -1.16, "mean_absolute_difference_as_percent_of_the_mean_size": 81.7, "mean_absolute_difference_in_changes_between_members_as_percent_of_their_mean_size": 35.1}}}, {"quantity": "the level +2/0, in eV over the valence edge of amorphous In₃GaZn₂O₈", "methods_and_checks": ["Plane-wave PAW DFT, with waves that fade out about a cutoff of 510 eV and end at 561, the one k-point (¼, ¼, ¼) and 0.01 eV of Gaussian smearing. The meta-GGA r²SCAN and the screened hybrid HSE06 each relaxed all the atoms, at a fixed lattice. Each cell is a periodic stack of 200 to 350 atoms or so, and a charge's images are corrected for in a model of layered dielectrics. Each charge has the lowest form that a search found near that site with the charge kept at the defect. Where a level lies outside the stack's gap, one of its charges is only metastable, and may lie several eV over a form that gives its carrier to the bands. A layer's band edges are calculated apart, in the same functional on a k-mesh, and lined up by the potential at its inner atoms. They are the bulk material's, and lack a thin layer's confinement, though a monolayer's are those of the lone sheet. A crystal's have r²SCAN's shift from spin–orbit coupling, which nothing else has, and a glass's lie in the tails of its bands. Against 10 measured levels of dangling bonds at Si and SiC under SiO₂, HSE06 was 0.58 eV off on average (28% of the gap). That failed our check, as it did no better between like cases than predicting no change. On Si its +1/0 levels were on average 0.31 eV too low (28%), and its 0/−1 levels 0.13 eV too high (12%). On SiC those of a C adatom over a second-layer C, which may not be the measured centre, were 2.01 eV too high (62%). Against 46 measured levels of main-group defects in bulk crystals, placed in the middle of such stacks' channels, HSE06 gave a value for 43, and was 0.13 eV off on average (7% of the gap). That missed our marks, but beat predicting no change between like cases. Against 24 measured levels of transition metals placed likewise, HSE06 was 0.18 eV off on average (13% of the gap). That passed our check. Against 9 measured levels in insulators, which are less surely assigned, HSE06 gave a value for 7, and was 0.54 eV off on average (8% of the insulator's calculated gap), mostly too low. That missed our marks, but beat predicting no change between like cases. Against 36 measured valence offsets at insulators, HSE06 was 0.73 eV off on average (36% of their size), mostly too low. That missed our marks, but beat predicting no change between like cases. HSE06's isotropic hyperfine couplings were a median of 22% from 9 measured ones. That missed our marks, but beat predicting no change between like cases."], "members": [{"member": "1.7 Å into the amorphous HfO₂ from interface 2, amorphous In₃GaZn₂O₈ over amorphous HfO₂ (at Hf149, which was bonded to six O)", "note": "In HSE06's charge +2 and 0 the stack's own anions have bonded to each other (O183–O246 and O207–O238), which takes two holes. A level that makes such a bond may be the stack's own, and the search reaches it beside only some defects. A cell of twice the area moves HSE06's energy of charge −2 by +0.16 eV, so the values aren't converged to better than that. In a cell of twice the area, charge +2 relaxed to other bonds, which is part of its change there.", "HSE06": 1.33, "HISS": 1.8, "TASK": 0.27}, {"member": "0.9 Å into the amorphous HfO₂ from interface 2, amorphous In₃GaZn₂O₈ over amorphous HfO₂ (at Hf155, which was bonded to eight O)", "note": "In HSE06 these atoms have left their sites in the clean stack, by up to 2.2 Å: in charge +2, +1 and 0, O230. The energies and levels of such a charge include that rearrangement. In HSE06's charge +2 and 0 the stack's own anions have bonded to each other (O186–O189, O238–O256 and O67–O189), which takes two holes. A level that makes such a bond may be the stack's own, and the search reaches it beside only some defects. In a cell of twice the area, charge +2 relaxed to other bonds, which is part of its change there.", "HSE06": 0.94, "HISS": 1.35, "TASK": 0.06}], "agreement": {"margin": 0.05, "HISS against HSE06": {"on_each_member's_sign": {"agree": 2, "disagree": 0}, "on_each_pair's_order": {"agree": 1, "disagree": 0}, "mean_difference": 0.44, "mean_absolute_difference_as_percent_of_the_mean_size": 38.8, "mean_absolute_difference_in_changes_between_members_as_percent_of_their_mean_size": 15.4}, "TASK against HSE06": {"on_each_member's_sign": {"agree": 2, "disagree": 0}, "on_each_pair's_order": {"agree": 1, "disagree": 0}, "mean_difference": -0.97, "mean_absolute_difference_as_percent_of_the_mean_size": 85.5, "mean_absolute_difference_in_changes_between_members_as_percent_of_their_mean_size": 46.2}}}, {"quantity": "the level +1/0, in eV over the valence edge of amorphous In₃GaZn₂O₈", "methods_and_checks": ["Plane-wave PAW DFT, with waves that fade out about a cutoff of 510 eV and end at 561, the one k-point (¼, ¼, ¼) and 0.01 eV of Gaussian smearing. The meta-GGA r²SCAN and the screened hybrid HSE06 each relaxed all the atoms, at a fixed lattice. Each cell is a periodic stack of 200 to 350 atoms or so, and a charge's images are corrected for in a model of layered dielectrics. Each charge has the lowest form that a search found near that site with the charge kept at the defect. Where a level lies outside the stack's gap, one of its charges is only metastable, and may lie several eV over a form that gives its carrier to the bands. A layer's band edges are calculated apart, in the same functional on a k-mesh, and lined up by the potential at its inner atoms. They are the bulk material's, and lack a thin layer's confinement, though a monolayer's are those of the lone sheet. A crystal's have r²SCAN's shift from spin–orbit coupling, which nothing else has, and a glass's lie in the tails of its bands. Against 10 measured levels of dangling bonds at Si and SiC under SiO₂, HSE06 was 0.58 eV off on average (28% of the gap). That failed our check, as it did no better between like cases than predicting no change. On Si its +1/0 levels were on average 0.31 eV too low (28%), and its 0/−1 levels 0.13 eV too high (12%). On SiC those of a C adatom over a second-layer C, which may not be the measured centre, were 2.01 eV too high (62%). Against 46 measured levels of main-group defects in bulk crystals, placed in the middle of such stacks' channels, HSE06 gave a value for 43, and was 0.13 eV off on average (7% of the gap). That missed our marks, but beat predicting no change between like cases. Against 24 measured levels of transition metals placed likewise, HSE06 was 0.18 eV off on average (13% of the gap). That passed our check. Against 9 measured levels in insulators, which are less surely assigned, HSE06 gave a value for 7, and was 0.54 eV off on average (8% of the insulator's calculated gap), mostly too low. That missed our marks, but beat predicting no change between like cases. Against 36 measured valence offsets at insulators, HSE06 was 0.73 eV off on average (36% of their size), mostly too low. That missed our marks, but beat predicting no change between like cases. HSE06's isotropic hyperfine couplings were a median of 22% from 9 measured ones. That missed our marks, but beat predicting no change between like cases."], "members": [{"member": "1.7 Å into the amorphous HfO₂ from interface 2, amorphous In₃GaZn₂O₈ over amorphous HfO₂ (at Hf149, which was bonded to six O)", "note": "In HSE06 these two charges are never the lowest together. In HSE06's charge +2 and 0 the stack's own anions have bonded to each other (O183–O246 and O207–O238), which takes two holes. A level that makes such a bond may be the stack's own, and the search reaches it beside only some defects. A cell of twice the area moves HSE06's energy of charge −2 by +0.16 eV, so the values aren't converged to better than that. In a cell of twice the area, charge +2 relaxed to other bonds, which is part of its change there.", "HSE06": 0.86, "HISS": 1.28, "TASK": 0.04, "r²SCAN": 0.18}, {"member": "0.9 Å into the amorphous HfO₂ from interface 2, amorphous In₃GaZn₂O₈ over amorphous HfO₂ (at Hf155, which was bonded to eight O)", "note": "In HSE06 these two charges are never the lowest together. In HSE06 these atoms have left their sites in the clean stack, by up to 2.2 Å: in charge +2, +1 and 0, O230. The energies and levels of such a charge include that rearrangement. In HSE06's charge +2 and 0 the stack's own anions have bonded to each other (O186–O189, O238–O256 and O67–O189), which takes two holes. A level that makes such a bond may be the stack's own, and the search reaches it beside only some defects. In a cell of twice the area, charge +2 relaxed to other bonds, which is part of its change there.", "HSE06": 0.82, "HISS": 1.19, "TASK": 0.11, "r²SCAN": 0.16}], "agreement": {"margin": 0.05, "HISS against HSE06": {"on_each_member's_sign": {"agree": 2, "disagree": 0}, "on_each_pair's_order": {"agree": 0, "disagree": 0, "too_close_to_tell": 1}, "mean_difference": 0.395, "mean_absolute_difference_as_percent_of_the_mean_size": 47.0, "mean_absolute_difference_in_changes_between_members_as_percent_of_their_mean_size": null}, "TASK against HSE06": {"on_each_member's_sign": {"agree": 1, "disagree": 0, "too_close_to_tell": 1}, "on_each_pair's_order": {"agree": 0, "disagree": 0, "too_close_to_tell": 1}, "mean_difference": -0.765, "mean_absolute_difference_as_percent_of_the_mean_size": 91.1, "mean_absolute_difference_in_changes_between_members_as_percent_of_their_mean_size": null}, "r²SCAN against HSE06": {"on_each_member's_sign": {"agree": 2, "disagree": 0}, "on_each_pair's_order": {"agree": 0, "disagree": 0, "too_close_to_tell": 1}, "mean_difference": -0.67, "mean_absolute_difference_as_percent_of_the_mean_size": 79.8, "mean_absolute_difference_in_changes_between_members_as_percent_of_their_mean_size": null}}}, {"quantity": "the formation energy of charge +2, in eV, with atoms exchanged with their elements and the Fermi level at the valence edge of amorphous In₃GaZn₂O₈", "methods_and_checks": ["Plane-wave PAW DFT, with waves that fade out about a cutoff of 510 eV and end at 561, the one k-point (¼, ¼, ¼) and 0.01 eV of Gaussian smearing. The meta-GGA r²SCAN and the screened hybrid HSE06 each relaxed all the atoms, at a fixed lattice. Each cell is a periodic stack of 200 to 350 atoms or so, and a charge's images are corrected for in a model of layered dielectrics. Each charge has the lowest form that a search found near that site with the charge kept at the defect. Where a level lies outside the stack's gap, one of its charges is only metastable, and may lie several eV over a form that gives its carrier to the bands. A layer's band edges are calculated apart, in the same functional on a k-mesh, and lined up by the potential at its inner atoms. They are the bulk material's, and lack a thin layer's confinement, though a monolayer's are those of the lone sheet. A crystal's have r²SCAN's shift from spin–orbit coupling, which nothing else has, and a glass's lie in the tails of its bands. Against 10 measured levels of dangling bonds at Si and SiC under SiO₂, HSE06 was 0.58 eV off on average (28% of the gap). That failed our check, as it did no better between like cases than predicting no change. On Si its +1/0 levels were on average 0.31 eV too low (28%), and its 0/−1 levels 0.13 eV too high (12%). On SiC those of a C adatom over a second-layer C, which may not be the measured centre, were 2.01 eV too high (62%). Against 46 measured levels of main-group defects in bulk crystals, placed in the middle of such stacks' channels, HSE06 gave a value for 43, and was 0.13 eV off on average (7% of the gap). That missed our marks, but beat predicting no change between like cases. Against 24 measured levels of transition metals placed likewise, HSE06 was 0.18 eV off on average (13% of the gap). That passed our check. Against 9 measured levels in insulators, which are less surely assigned, HSE06 gave a value for 7, and was 0.54 eV off on average (8% of the insulator's calculated gap), mostly too low. That missed our marks, but beat predicting no change between like cases. Against 36 measured valence offsets at insulators, HSE06 was 0.73 eV off on average (36% of their size), mostly too low. That missed our marks, but beat predicting no change between like cases. HSE06's isotropic hyperfine couplings were a median of 22% from 9 measured ones. That missed our marks, but beat predicting no change between like cases."], "members": [{"member": "1.7 Å into the amorphous HfO₂ from interface 2, amorphous In₃GaZn₂O₈ over amorphous HfO₂ (at Hf149, which was bonded to six O)", "note": "In HSE06's charge +2 and 0 the stack's own anions have bonded to each other (O183–O246 and O207–O238), which takes two holes. A level that makes such a bond may be the stack's own, and the search reaches it beside only some defects. A cell of twice the area moves HSE06's energy of charge −2 by +0.16 eV, so the values aren't converged to better than that. In a cell of twice the area, charge +2 relaxed to other bonds, which is part of its change there.", "HSE06": 6.3, "HISS": 5.72}, {"member": "0.9 Å into the amorphous HfO₂ from interface 2, amorphous In₃GaZn₂O₈ over amorphous HfO₂ (at Hf155, which was bonded to eight O)", "note": "In HSE06 these atoms have left their sites in the clean stack, by up to 2.2 Å: in charge +2, +1 and 0, O230. The energies and levels of such a charge include that rearrangement. In HSE06's charge +2 and 0 the stack's own anions have bonded to each other (O186–O189, O238–O256 and O67–O189), which takes two holes. A level that makes such a bond may be the stack's own, and the search reaches it beside only some defects. In a cell of twice the area, charge +2 relaxed to other bonds, which is part of its change there.", "HSE06": 7.17, "HISS": 6.84}], "agreement": {"margin": 0.05, "HISS against HSE06": {"on_each_member's_sign": {"agree": 2, "disagree": 0}, "on_each_pair's_order": {"agree": 1, "disagree": 0}, "mean_difference": -0.455, "mean_absolute_difference_as_percent_of_the_mean_size": 6.8, "mean_absolute_difference_in_changes_between_members_as_percent_of_their_mean_size": 28.7}}}, {"quantity": "the formation energy of charge +1, in eV, with atoms exchanged with their elements and the Fermi level at the valence edge of amorphous In₃GaZn₂O₈", "methods_and_checks": ["Plane-wave PAW DFT, with waves that fade out about a cutoff of 510 eV and end at 561, the one k-point (¼, ¼, ¼) and 0.01 eV of Gaussian smearing. The meta-GGA r²SCAN and the screened hybrid HSE06 each relaxed all the atoms, at a fixed lattice. Each cell is a periodic stack of 200 to 350 atoms or so, and a charge's images are corrected for in a model of layered dielectrics. Each charge has the lowest form that a search found near that site with the charge kept at the defect. Where a level lies outside the stack's gap, one of its charges is only metastable, and may lie several eV over a form that gives its carrier to the bands. A layer's band edges are calculated apart, in the same functional on a k-mesh, and lined up by the potential at its inner atoms. They are the bulk material's, and lack a thin layer's confinement, though a monolayer's are those of the lone sheet. A crystal's have r²SCAN's shift from spin–orbit coupling, which nothing else has, and a glass's lie in the tails of its bands. Against 10 measured levels of dangling bonds at Si and SiC under SiO₂, HSE06 was 0.58 eV off on average (28% of the gap). That failed our check, as it did no better between like cases than predicting no change. On Si its +1/0 levels were on average 0.31 eV too low (28%), and its 0/−1 levels 0.13 eV too high (12%). On SiC those of a C adatom over a second-layer C, which may not be the measured centre, were 2.01 eV too high (62%). Against 46 measured levels of main-group defects in bulk crystals, placed in the middle of such stacks' channels, HSE06 gave a value for 43, and was 0.13 eV off on average (7% of the gap). That missed our marks, but beat predicting no change between like cases. Against 24 measured levels of transition metals placed likewise, HSE06 was 0.18 eV off on average (13% of the gap). That passed our check. Against 9 measured levels in insulators, which are less surely assigned, HSE06 gave a value for 7, and was 0.54 eV off on average (8% of the insulator's calculated gap), mostly too low. That missed our marks, but beat predicting no change between like cases. Against 36 measured valence offsets at insulators, HSE06 was 0.73 eV off on average (36% of their size), mostly too low. That missed our marks, but beat predicting no change between like cases. HSE06's isotropic hyperfine couplings were a median of 22% from 9 measured ones. That missed our marks, but beat predicting no change between like cases."], "members": [{"member": "1.7 Å into the amorphous HfO₂ from interface 2, amorphous In₃GaZn₂O₈ over amorphous HfO₂ (at Hf149, which was bonded to six O)", "note": "In HSE06's charge +2 and 0 the stack's own anions have bonded to each other (O183–O246 and O207–O238), which takes two holes. A level that makes such a bond may be the stack's own, and the search reaches it beside only some defects. A cell of twice the area moves HSE06's energy of charge −2 by +0.16 eV, so the values aren't converged to better than that. In a cell of twice the area, charge +2 relaxed to other bonds, which is part of its change there.", "HSE06": 8.09, "HISS": 8.04, "r²SCAN": 9.01}, {"member": "0.9 Å into the amorphous HfO₂ from interface 2, amorphous In₃GaZn₂O₈ over amorphous HfO₂ (at Hf155, which was bonded to eight O)", "note": "In HSE06 these atoms have left their sites in the clean stack, by up to 2.2 Å: in charge +2, +1 and 0, O230. The energies and levels of such a charge include that rearrangement. In HSE06's charge +2 and 0 the stack's own anions have bonded to each other (O186–O189, O238–O256 and O67–O189), which takes two holes. A level that makes such a bond may be the stack's own, and the search reaches it beside only some defects. In a cell of twice the area, charge +2 relaxed to other bonds, which is part of its change there.", "HSE06": 8.22, "HISS": 8.34, "r²SCAN": 9.08}], "agreement": {"margin": 0.05, "all methods": {"on_each_member's_sign": {"agree": 2, "disagree": 0}, "on_each_pair's_order": {"agree": 1, "disagree": 0}}, "HISS against HSE06": {"on_each_member's_sign": {"agree": 2, "disagree": 0}, "on_each_pair's_order": {"agree": 1, "disagree": 0}, "mean_difference": 0.035, "mean_absolute_difference_as_percent_of_the_mean_size": 1.0, "mean_absolute_difference_in_changes_between_members_as_percent_of_their_mean_size": 130.8}, "r²SCAN against HSE06": {"on_each_member's_sign": {"agree": 2, "disagree": 0}, "on_each_pair's_order": {"agree": 1, "disagree": 0}, "mean_difference": 0.89, "mean_absolute_difference_as_percent_of_the_mean_size": 10.9, "mean_absolute_difference_in_changes_between_members_as_percent_of_their_mean_size": 46.2}}}]}